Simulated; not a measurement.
{"formula": "C20H18N8NiS4", "space_group": "P-1", "property": "band gap", "method": {"name": "HSE06, without phonons or spin–orbit coupling, but for the values that name the coupling", "program": "dft", "known_error": ""}, "notes": ["Coordinates of k are in the reciprocal axes of the conventional cell."], "structure": {"cell": {"a": 7.307, "b": 9.104, "c": 9.481, "alpha": 92.6, "beta": 106.2, "gamma": 108.43}, "sites": [["Ni", "1a", 0, 0, 0], ["C", "2i", 0.0907, 0.1457, 0.3211], ["C", "2i", 0.1165, 0.2568, 0.4392], ["C", "2i", 0.1557, 0.0195, 0.339], ["C", "2i", 0.2509, 0.9873, 0.4785], ["C", "2i", 0.2617, 0.5106, 0.0191], ["C", "2i", 0.2686, 0.5252, 0.8769], ["C", "2i", 0.3614, 0.6182, 0.2886], ["C", "2i", 0.3728, 0.6346, 0.135], ["C", "2i", 0.4929, 0.7719, 0.0999], ["C", "2i", 0.4978, 0.7825, 0.9564], ["N", "2i", 0.1334, 0.3529, 0.5315], ["N", "2i", 0.3301, 0.9564, 0.5916], ["N", "2i", 0.3855, 0.6606, 0.8478], ["N", "2i", 0.3994, 0.6742, 0.7055], ["H", "2i", 0.1671, 0.4003, 0.0394], ["H", "2i", 0.1843, 0.4329, 0.7834], ["H", "2i", 0.2032, 0.578, 0.2874], ["H", "2i", 0.2878, 0.5812, 0.6342], ["H", "2i", 0.4424, 0.7287, 0.3628], ["H", "2i", 0.4097, 0.1148, 0.0768], ["H", "2i", 0.416, 0.1273, 0.8158], ["H", "2i", 0.3834, 0.7779, 0.6772], ["H", "2i", 0.4249, 0.5297, 0.3327], ["S", "2i", 0.0326, 0.8278, 0.8552], ["S", "2i", 0.1208, 0.8922, 0.1844]], "relaxed_in": "r²SCAN+rVV10", "starting_structure": "a measured one from the Crystallography Open Database"}, "values": {"band_gap_eV": 2.06, "gap_type": "indirect", "valence_top_at": "zone-boundary point k = (0, 0.5, −0.5)", "conduction_bottom_at": "zone-boundary point k = (0.5, 0, 0)", "least_direct_gap_eV": 2.13, "least_direct_gap_at": "zone-boundary point k = (0.5, 0, 0)", "band_gap_with_spin_orbit_eV": 2.06}, "ground_state": {"method": "r²SCAN+rVV10", "program": "dft", "energy_above_hull_meV_per_atom": 283, "band_gap_eV": 1.19, "magnetic_order": "none"}, "notes_on_the_results": {"notes": ["Spin–orbit coupling doesn't change the gap in r²SCAN on this structure, and so is taken not to change HSE06's.", "The remaining notes are on the crystal's structure and ground state.", "Its volume ends 7% smaller than in the measured structure from which it began. The calculation leaves out thermal and zero-point expansion."]}, "run_times": {"this_property": ["HSE06 single point with band energies (51 atoms, 24 k-points, bands at 6 k-points): 41 s on 32 vCPUs (AMD EPYC).", "r²SCAN single point, 2 runs (51 atoms): 7 s (18 k-points) and 22 s (80 k-points) on 16 vCPUs (AMD EPYC).", "r²SCAN single point with band energies, 2 runs (51 atoms, 18 k-points): 20 s (bands at 76 k-points) and 21 s (bands at 67 k-points) on 16 vCPUs (AMD EPYC).", "r²SCAN+SOC single point with band energies (51 atoms, 18 k-points, with a search for the band edges over many further k-points): 20 s on 16 vCPUs (AMD EPYC).", "Together these used 46 vCPU-minutes.", "Of these, the runs added for a study of the band edges with spin–orbit coupling (methods run: r²SCAN, r²SCAN+SOC) used 24 vCPU-minutes.", "A calculation may also rest on runs that weren't added for it."]}}